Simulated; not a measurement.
{"formula": "MgTi2NiIr2Al2", "space_group": "P-4m2", "property": "orbital make-up of the electronic states", "method": {"name": "r²SCAN, with Löwdin's projections of the states", "program": "our DFT code", "known_error": "In our tests on 61 crystals, our DFT code and VASP agreed within 0.05 eV on a centre and 1 point on a share nine times in ten, but another choice of orbitals often changes a share by 10 to 60% of itself, and typically moves a centre by 0.1 eV, or by 0.3 for an early metal's d and 0.7 for a metal's p."}, "notes": ["Our DFT code projects the states on free atoms' orbitals, made orthogonal by Löwdin's method, and our own script averages over energy, so counts and shares are approximate.", "A shell's centre is the mean energy of the middle 80% of its filled states, over all its element's atoms, and its marks are the means around their 10% and 90% points. Its count includes its share of the bonds, so a formally empty shell has one too.", "Energies are from the valence-band top, and states are counted down to −12 eV, or −17 for Ti 3d and Al 3p. A shell may have gaps between its marks, so its centre is a mean and needn't be a level. Weight in a distant band can pull a mark far out, and the centre too.", "The shares of the highest filled and the lowest empty state are means over any states that are degenerate with them. Those within 0.3 eV can differ, since a flatter band nearby can outweigh that state.", "The rest of the states lies in shells that aren't named, such as most elements' outer s, or in no orbital, as between the atoms. Most metals' empty p shells aren't projected on, so their neighbours' counts and shares take in part of that weight.", "These states are calculated without spin–orbit coupling, which would split Ir 5d.", "The remaining notes are on the crystal's structure and ground state.", "r²SCAN can choose the wrong magnetic order, or give one to a crystal that really has none."], "caution": "The crystal's structure or ground state is in some doubt; see the notes after the results.", "structure": {"cell": {"a": 4.312, "c": 6.152}, "sites": [["Mg", "1a", 0, 0, 0], ["Ti", "2g", 0, 0.5, 0.2584], ["Ni", "1c", 0.5, 0.5, 0.5], ["Ir", "1b", 0.5, 0.5, 0], ["Ir", "1d", 0, 0, 0.5], ["Al", "2g", 0, 0.5, 0.7393]], "relaxed_in": "r²SCAN", "starting_structure": "a calculated one from the Open Quantum Materials Database"}, "values": {"filled_shells": {"Ti 3d": {"electrons_per_atom": 3.0, "centre_eV": -2.27, "lower_mark_eV": -5.1, "upper_mark_eV": -0.4}, "Ni 3d": {"electrons_per_atom": 8.8, "centre_eV": -2.61, "lower_mark_eV": -4.2, "upper_mark_eV": -1.3}, "Ir 5d": {"electrons_per_atom": 8.1, "centre_eV": -3.39, "lower_mark_eV": -5.0, "upper_mark_eV": -1.8}, "Al 3p": {"electrons_per_atom": 2.7, "centre_eV": -3.56, "lower_mark_eV": -6.3, "upper_mark_eV": -0.7}}, "shares_within_0.3_eV_of_the_valence_band_top_percent": {"Ti 3d": 50, "Al 3p": 16, "Ir 5d": 13, "Ni 3d": 10, "the rest": 10}, "shares_within_0.3_eV_of_the_conduction_band_bottom_percent": {"Ni 3d": 39, "Ti 3d": 32, "Ir 5d": 14, "Al 3p": 9, "the rest": 5}, "shares_of_the_highest_filled_state_percent": {"Ti 3d": 61, "Al 3p": 14, "Ni 3d": 13, "Ir 5d": 4, "the rest": 9}, "shares_of_the_lowest_empty_state_percent": {"Ni 3d": 55, "Ti 3d": 22, "Ir 5d": 14, "Al 3p": 2, "the rest": 7}}, "ground_state": {"method": "r²SCAN", "program": "our DFT code", "energy_above_hull_meV_per_atom": 24, "magnetic_order": "antiferromagnetic"}, "notes_on_the_results": {"notes": ["The remaining notes are on the crystal's structure and ground state.", "Calculated moments can open a gap as narrow as this crystal's in one that is really a metal, as r²SCAN's do in TaSe₂, though a real gap may also be wider."]}, "run_times": {"this_property": ["Our DFT code, r²SCAN single point with density of states (16 atoms, 112 k-points, 832-point k-mesh for the density of states, spin-polarised): 1.7 min on 16 vCPUs (Intel Xeon)."]}}